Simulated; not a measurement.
{"formula": "Y6AuBi2", "space_group": "P-62m", "property": "magnetic ground state among collinear orders", "method": {"name": "r²SCAN+rVV10", "program": "dft", "known_error": "On metals with no moment on V to Ni or in an f shell in our tests, it told rightly whether a magnet has a net moment or is an antiferromagnet in 4 of 7, gave moments to 7 of 18 that have no magnetic order, and made weak magnets' moments several times too large. Its competing phases and elements may have used any of our builds. Put on one zero, their energies agreed within 0.13 meV per atom in nine of ten, but about one magnetic run in fifty ended in another state."}, "notes": ["The moments are spins alone, and a site's is that within a sphere whose radius is about 0.4 of its atom's shortest bond.", "A label such as Y1 counts that element's sites, in the structure's order.", "The values with spin–orbit coupling rest on a further run, with no atom moved and the spins started along c. All the others leave it out.", "The polarisation is averaged over about 0.1 eV.", "r²SCAN+rVV10 can give a metal moments that are too large, or that the real one lacks, and can choose the wrong order."], "caution": "Some of these results are doubtful; see the notes after them.", "values": {"magnetic_order": "ferromagnetic", "kind_of_order_is_decided_in_this_method": true, "net_moment_μB_per_formula_unit": 5.2, "magnetisation_T": 0.24, "site_moments_μB": {"Y1": 0.45, "Y2": 0.29, "Au": 0.07, "Bi": -0.04}, "spin_polarisation_at_fermi_level_percent": 34, "with_spin_orbit": {"sizes_of_spin_moments_μB": {"Y": {"from": 0.28, "to": 0.45}}, "net_spin_moment_μB_per_formula_unit": 5.11}, "without_it_on_the_same_k_points": {"sizes_of_spin_moments_μB": {"Y": {"from": 0.29, "to": 0.44}}, "net_spin_moment_μB_per_formula_unit": 5.13}, "list_of_orders": [{"order": "parallel spins", "energy_meV_per_magnetic_atom": 0}, {"order": "spins opposed in 1/3 of the Y1–Y1 pairs at 4.42 Å (0.2 to 0.4 μB on only 2/3 of the Y)", "energy_meV_per_magnetic_atom": 18.3}, {"order": "spins opposed in 2/3 of the Y2–Y2 pairs at 5.61 Å (0.3 μB on only 2/3 of the Y)", "energy_meV_per_magnetic_atom": 23}]}, "structure": {"cell": {"a": 8.393, "c": 4.219}, "sites": [["Y", "3f", 0.4035, 0, 0], ["Y", "3g", 0.7564, 0, 0.5], ["Au", "1a", 0, 0, 0], ["Bi", "2d", "1/3", "2/3", 0.5]], "relaxed_in": "r²SCAN+rVV10", "starting_structure": "a calculated one from the Alexandria database"}, "ground_state": {"method": "r²SCAN+rVV10", "program": "dft", "energy_above_hull_meV_per_atom": 0}, "notes_on_the_results": {"notes": ["By their coarse meshes of k-points, the list's energies can be several meV off.", "This is the lowest state found from 11 collinear starts. The list's distances and energies, per Y, are from rougher runs with fewer k-points, on the structure relaxed from parallel spins. With the two compared states relaxed and with the full k-points, the best other state lies 15.2 meV per Y higher. The list leaves out further states, from +33 up."]}}